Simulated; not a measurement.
{"formula": "Nd2TeO6", "space_group": "P2_12_12_1", "property": "elastic stiffness", "method": {"name": "r²SCAN, from the stresses under strains of about 1% with the atoms relaxed, at 0 K", "program": "our DFT code", "known_error": "In our tests of r²SCAN on semiconductors and insulators without moments, the bulk modulus was typically 6% from the measured one (167 crystals), and the shear modulus 4%, mostly too high (57)."}, "notes": ["The constants are the independent ones, in Voigt's notation, with x along a and y in the plane of a and b.", "The first three moduli are a polycrystal's, as Hill's means of Reuss's and Voigt's bounds, and they give the sound speeds and the Debye temperature. The hydrostatic bulk modulus is a single crystal's, in the limit of zero pressure. The minimum conductivity is Cahill's estimate of what vibrations alone would carry in the same solid fully disordered, at high temperature, and isn't the crystal's.", "An elastically stable crystal can still have unstable vibrations.", "With 4f held in the core, any softening from those electrons' order or their response to a strain is left out. In our tests on 19 such crystals of trivalent lanthanides, eight of them elements, the bulk modulus was typically 4% from the measured one.", "The values leave out spin–orbit coupling.", "The remaining notes are on the crystal's structure and ground state.", "Nd is calculated as trivalent, with its 4f electrons held in the core, so their moment and levels are left out. Its PAW file is pslibrary's, regenerated with an added f projector that was set by agreement with VASP.", "The gap in r²SCAN is usually too narrow, but the 4f levels that are left out, above all Pr's and Tb's, can really lie inside a wide gap, and make the real one narrower still.", "The ground state's values with spin–orbit coupling are our DFT code's without it, plus the changes that VASP finds in r²SCAN, since our DFT code can't add it with our PAW files that hold 4f electrons in the core."], "caution": "The crystal's structure or ground state is in some doubt; see the notes after the results.", "values": {"bulk_modulus_GPa": 129, "shear_modulus_GPa": 57.2, "young_modulus_GPa": 150, "poisson_ratio": 0.31, "elastically_stable": true, "elastic_constants_GPa": {"C11": 214, "C12": 95.3, "C13": 103, "C22": 199, "C23": 80.8, "C33": 193, "C44": 49.9, "C55": 59.6, "C66": 70.5}, "density_g_per_cm3": 6.54, "hydrostatic_bulk_modulus_GPa": 128, "bulk_modulus_bounds_GPa": [128, 129], "shear_modulus_bounds_GPa": [56.7, 57.8], "universal_anisotropy_index": 0.1, "bulk_over_shear_modulus": 2.25, "young_moduli_along_x_y_z_GPa": [142, 148, 135], "linear_compressibilities_along_x_y_z_per_TPa": [1.97, 2.9, 2.91], "longitudinal_sound_speed_km_per_s": 5.6, "transverse_sound_speed_km_per_s": 2.96, "mean_sound_speed_km_per_s": 3.31, "debye_temperature_K": 404, "minimum_lattice_thermal_conductivity_W_per_m_K": 1.1}, "structure": {"cell": {"a": 5.445, "b": 9.352, "c": 10.219}, "sites": [["Nd", "4a", 0.0263, 0.1043, 0.4594], ["Nd", "4a", 0.0333, 0.2173, 0.8627], ["Te", "4a", 0.0423, 0.4954, 0.3565], ["O", "4a", 0.0687, 0.8511, 0.0229], ["O", "4a", 0.1651, 0.946, 0.2862], ["O", "4a", 0.1795, 0.6362, 0.2429], ["O", "4a", 0.1925, 0.6378, 0.8236], ["O", "4a", 0.2199, 0.1112, 0.0661], ["O", "4a", 0.2478, 0.5857, 0.4908]], "relaxed_in": "r²SCAN", "starting_structure": "a measured one from the Crystallography Open Database"}, "ground_state": {"method": "r²SCAN", "program": "our DFT code", "energy_above_hull_meV_per_atom": 0, "magnetic_order_without_4f_moments": "none"}, "notes_on_the_results": {"notes": ["The remaining notes are on the crystal's structure and ground state.", "Learned potentials relaxed some other structures of this formula and put them higher, and DFT didn't calculate them, so one may still be lower."]}, "run_times": {"this_property": ["Our DFT code, r²SCAN relaxation in a fixed cell for the elastic constants, 7 runs (36 atoms, 54 k-points): from 61 s (3 steps) to 2.9 min (6 steps) on 16 vCPUs (Intel Xeon), summing to 13 min."]}}